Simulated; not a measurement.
{"formula": "BN", "space_group": "F-43m", "property": "point defect", "of": {"defect": "S on N's site"}, "method": {"name": "HSE06 supercell at one k-point, with the atoms relaxed from where r²SCAN left them after a search in PBEsol, and corrected for its size, with r²SCAN's changes of energy in a larger supercell of 280 atoms", "program": "VASP 6.6.1, with our DFT code for the band gap and the permittivities, and pydefect 0.10.1 for the correction", "known_error": "Twenty donors' levels were 0.13 eV from measured ones on average, but the eight deeper than 0.1 eV were 0.3 off and the worst 1.2; those tests had no larger supercell and no relaxation in the hybrid."}, "notes": ["Charges from +1 to −1 were calculated, in a supercell of 128 atoms whose images lie 10.2 Å apart. There, at one mean-value k-point, away from Γ, VASP relaxed seven defect structures with PBEsol, and then, with r²SCAN, the best at each charge that the defect held. A relaxation stops, often at its first step in the second functional, once it is predicted to gain under 4 meV more in the first or 8 meV in the second, and that gain is counted. One that runs out of steps may have up to 50 meV left. The size correction (after Kumagai and Oba) uses a static permittivity of 6.9.", "A DX centre isn't ruled out, since the search has missed that deep state of charge −1 in other such donors. Only the nearest neighbours are listed, so longer bonds may be left out.", "The remaining notes are on the crystal's structure and ground state.", "The measured crystal that matches it was made under high pressure, and may be only metastable at normal pressure.", "A real form can lie above another if it is made at high pressure or temperature. DFT can also misrank two forms, as r²SCAN puts rutile above anatase, and hcp Co above bcc.", "The gap in r²SCAN is typically 20 to 30% too narrow, by our tests."], "caution": "Some of these results are doubtful; see the notes after them.", "values": {"host_band_gap_eV": 5.8, "stable_charges": [1, 0], "further_charges_may_be_stable": true, "transition_levels": [{"charges": "+1/0", "above_valence_band_eV": 5.69, "below_conduction_band_eV": 0.11, "kind": "shallow donor"}]}, "measured": ["Measured on BN (cubic, F-43m): defect level below the conduction band 0.32 eV (single crystal, for S, donor, activation energy)."], "structure": {"cell": {"a": 3.61}, "sites": [["B", "4a", 0, 0, 0], ["N", "4c", 0.25, 0.25, 0.25]], "relaxed_in": "r²SCAN", "starting_structure": "a measured one from the Crystallography Open Database"}, "ground_state": {"method": "r²SCAN", "program": "our DFT code", "energy_above_hull_meV_per_atom": 59, "magnetic_order": "none"}, "notes_on_the_results": {"notes": ["VASP then relaxed the perfect cell and three of the defect's structures in HSE06, on the same lattice. The perfect cell's atoms hardly moved. The valence-band top is the perfect cell's highest level, moved by r²SCAN's step from its k-point to the true top, and the gap of 5.8 eV is HSE06's by our DFT code.", "With r²SCAN, VASP also relaxed the states that are stable or nearly so in a larger supercell, of 280 atoms whose images lie 13.0 Å apart, and corrected them likewise. That changed their energies by −0.08 eV at +1. HSE06 wasn't run in that cell, and its energies at those charges are given the same changes.", "As the Fermi level rises through the gap, the defect's charge goes from +1 to 0. (+1/0) is shallow: no deeper state of its electron was found, and a hydrogen-like model with a calculated band mass of 0.38 free-electron masses binds it by roughly 0.11 eV. No negative state was found to be stable in the gap (though the crossing (+1/−1) lies only 0.40 eV inside the conduction band).", "Counting from the valence-band top, the study from r²SCAN's energies, in the same gap, has (+1/0) shallow, about 0.11 eV from the conduction-band bottom by a hydrogen-like model.", "At a charge of +1, it has 4 B at 1.78 Å, where N had 4 B at 1.56 Å.", "The defect's own relaxation in HSE06 gained 0.00 eV at +1, 0.00 eV at 0 and 0.00 eV at −1.", "A shallow level's depth isn't the hybrid's own, since the model takes its mass and permittivity from the study in r²SCAN. HSE06 often makes so wide a gap too narrow, by a few tenths of an eV or, in the widest, by over 2 eV, so levels may lie further from one edge or both than is given, and one just inside the true gap may be missed.", "The remaining notes are on the crystal's structure and ground state.", "The crystal lies 59 meV per atom above another structure of this formula, a measured one (COD 9008997) in space group P6_3/mmc, whose strongest bonds, judged by their lengths, form layers."]}, "run_times": {"this_property": ["Our DFT code, r²SCAN single point (2 atoms, 9×9×9 k-mesh): 5 s on 4 vCPUs (AMD EPYC).", "Our DFT code, HSE06 single point with band energies (2 atoms, 432 k-points, bands at 1 k-point): 8 s on 16 vCPUs (AMD EPYC).", "Our DFT code, r²SCAN single point with band energies (2 atoms, 11×11×11 k-mesh, bands at 4 k-points): 2 s on 4 vCPUs (Intel Xeon 6975P-C).", "Our DFT code, r²SCAN DFPT Γ-point phonons, permittivity and Born charges with their ground state (2 atoms, 9×9×9 k-mesh, 9×9×9 k-mesh for the density and further k-points of its own for the field's response): 5 s on 4 vCPUs (Intel Xeon 6975P-C).", "pydefect, finite-size charge corrections, 10 runs: 2 to 4 s each on 4 vCPUs, summing to 23 s.", "Its runs, timed or not, include those on the perfect crystal, and the semilocal search for the defect's structures."]}}